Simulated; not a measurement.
{"film": "amorphous Ga–Zn oxide (Ga:Zn = 1:1)", "defect": "one added H", "method": "Plane-wave PAW DFT in VASP 6.6.1, with the potentials In_d, Ga_d_GW, Zn, O and H, at 450 eV, in a periodic amorphous cell of about 72 metal atoms, made self-consistent at the one k-point (¼, ¼, ¼). Each run begins with a rough one in PBEsol, which in a charged cell gives a BRMIX warning, as it starts from neutral atoms. Every run is a single point at a structure that r²SCAN relaxed in our DFT code, in a cell that a learned potential had quenched. A defect's structure is a minimum from a search about one site. It needn't be the lowest there, nor its charge the stable one. The cell has one defect for about 100 O, and a uniform background cancels any charge. Its O are matched to the perfect film's by the least movement, which also names any vacant site, and a distance from the defect is from the nearest of that site and its H. r²SCAN and LAK are meta-GGAs, and HSE06 is a screened hybrid. A quadrupole coupling, as NMR sees it, is C_Q = eQV_zz/h, where V_zz is the largest principal value in size of the electric field gradient at the nucleus, with the atoms at rest and no spin. η is that tensor's asymmetry, from 0 to 1, and near 1 the sign of C_Q means little. Q is 2.85783 for ²H, −25.58 for ¹⁷O, 772 for ¹¹⁵In, 107 for ⁷¹Ga and 122 for ⁶⁷Zn, in mb (Pyykkö, Mol. Phys. 116, 1328, 2018), the last good to 8%. The cores are frozen, so their polarisation is left out. The atoms described are any H, any hydroxyl's O, the nearest metal to any H on metal and, where electrons are trapped, the nearby metal or pair of metals whose spheres gain most s electrons in r²SCAN. Beside an H, those must also match the metals that hold the electrons in our DFT code. If that leaves no O or no metal, the most changed one is added, which is that within 4 Å whose 1s level the defect moves most, up or down. In, Ga and Zn count as bonded to O within 2.65, 2.35 and 2.5 Å, and to H within 2.45, 2.2 and 2.25, and H to O within 1.3.", "film's_making": "The film is modelled by 8 cubic, periodic and stoichiometric cells of 162 atoms, with no surface and no hydrogen of their own. A learned potential cooled each from a melt, at 10 K/ps from 1,900 to 700 K, at no pressure. r²SCAN relaxed the cells to zero pressure, though a cube keeps a shear stress of about 1 GPa, and aged them: it put a vacancy (neutral, and +2) or a proton at each O, or a hydride beside each metal atom, relaxed, undid that and relaxed again, and kept any form that was over 0.04 eV lower with no O–O or metal–metal bond. A wider search can still find lower ones. A sputtered or ALD film isn't made so, and its structure may differ.", "known_errors": "Against PySCF's r²SCAN with all electrons in 11 small molecules, the gradients at In, Ga and Zn were on average 10 to 12% too small with the usual potentials, and 2 to 4% with semicore ones, which free the next s and p shells. With either they were about 4% too small at O, and 3% too large at H. In four cells of amorphous InGaZnO₄, semicore potentials raised In's by 10%, Ga's by 9% and Zn's by 4%. No value here is corrected for that. In five defects' cells with the usual potentials, a cutoff of 600 eV or four k-points moved an element's in r²SCAN by under 1% on average. No larger cell was tried, and no second code has repeated a film.", "lab_check": "Against seven measured couplings of Zn, Ga and O in crystalline oxides and hydroxides, r²SCAN's median miss was 20%, which misses our bar of 15%, LAK's 20% and HSE06's 18%. r²SCAN's were 20 to 26% too small at three Ga, 43% at the one Zn, and up to 17% too large at three O. With semicore potentials, which we tried afterwards, its median miss was 18%. We found none at In or H, or in a film.", "series": "Quadrupole couplings: added H atoms in amorphous Ga–Zn oxide (Ga:Zn = 1:1)", "cell": {"name": "cell 6, site 89", "atoms_with_no_defect": "Ga36 Zn36 O90", "side_Å": 12.66, "film's_density_g/cm³": 5.17}, "charge": "+1", "hydrogen_is": "a hydroxyl", "atoms_within_4_Å_of_the_defect_or_described_below,_by_their_numbers_in_this_cell,_xyz_in_Å": "H 162: 0.00 0.00 0.00; O 148: 0.88 -0.26 0.35; O 117: -1.95 0.00 0.23; Ga 21: 1.11 0.70 2.00; Ga 22: 2.21 -0.95 -0.80; Ga 13: -1.83 -1.81 0.27; O 126: -0.18 1.94 1.73; O 89: -1.01 -2.37 -1.31; Zn 48: -1.96 1.23 1.82; Zn 65: -0.02 3.07 0.19; O 83: 2.36 0.30 -2.13; O 121: -0.26 2.73 -1.70; O 136: -1.00 -2.50 1.81; Zn 70: 1.14 1.87 -2.59; Zn 45: -1.01 -1.44 -3.06; O 150: 0.78 -0.47 3.42; O 129: 1.96 -2.72 -1.27; Zn 69: -3.61 0.69 -0.60; O 125: 3.40 -1.54 0.52; Zn 71: -0.86 -1.40 3.43; O 88: 2.89 0.91 2.37; O 92: 1.86 3.38 0.54", "about_this_form": ["The film doesn't go back once this defect is undone, so its changes include a lasting rearrangement."], "nuclei": [{"nucleus": "²H of atom 162", "is": "a hydroxyl's H", "neighbours_(and_how_many_O_each_metal_has)": "nearest O at 0.982 and 1.96 Å; its O has Ga at 1.89 Å (4 O), Ga at 1.92 Å (4 O)", "C_Q_MHz": {"r²SCAN": 0.242, "LAK": 0.241, "HSE06": 0.243}, "η": {"r²SCAN": 0.08, "LAK": 0.09, "HSE06": 0.08}}, {"nucleus": "¹⁷O of atom 148", "is": "a hydroxyl's O", "neighbours_(and_how_many_O_each_metal_has)": "Ga at 1.89 Å (4 O), Ga at 1.92 Å (4 O); H at 0.982 Å", "from_the_defect_Å": 0.98, "in_the_perfect_film": "Ga at 1.86 Å (4 O), Ga at 1.89 Å (4 O), Ga at 1.89 Å (4 O)", "moved_from_there_Å": 0.26, "in_the_perfect_film_in_r²SCAN": {"C_Q_MHz": 5.98, "η": 0.1}, "C_Q_MHz": {"r²SCAN": 7.16, "LAK": 6.91, "HSE06": 7.35}, "η": {"r²SCAN": 0.69, "LAK": 0.79, "HSE06": 0.67}}, {"nucleus": "⁶⁷Zn of atom 69", "is": "the most changed metal within 4 Å", "neighbours": "O at 1.95, 1.98, 2.06, 2.10 and 2.44 Å; nearest metal Zn at 2.98 Å", "from_the_defect_Å": 3.72, "in_the_perfect_film": "O at 1.98, 2.03, 2.10, 2.10 and 2.18 Å; nearest metal Zn at 2.98 Å", "moved_from_there_Å": 0.13, "in_the_perfect_film_in_r²SCAN": {"C_Q_MHz": -19.8, "η": 0.9}, "C_Q_MHz": {"r²SCAN": 18.4, "LAK": 18.8, "HSE06": 18.6}, "η": {"r²SCAN": 0.6, "LAK": 0.59, "HSE06": 0.61}}], "other_atoms_within_4_Å": {"columns": "the atom (and its neighbours), its distance from the defect in Å, C_Q in MHz in the perfect film in r²SCAN, the same here in r²SCAN, LAK and HSE06, and η here in r²SCAN", "rows": ["O 117 (GaZn2, was GaZn3) 1.96 -4.25 -4.42 -4.22 -4.57 0.85", "Ga 21 (4 O) 2.39 -20.7 -25.7 -25.7 -26.9 0.39", "Ga 22 (4 O) 2.53 -17.3 -20.9 -20.9 -21.9 0.84", "Ga 13 (4 O) 2.59 -14.8 -14.8 -15.0 -15.6 0.81", "O 126 (GaZn2) 2.61 4.68 -4.62 -4.47 -4.73 0.90", "O 89 (Ga2Zn) 2.89 5.91 5.66 5.33 5.82 0.13", "Zn 48 (4 O) 2.94 18.7 13.5 13.6 13.8 0.24", "Zn 65 (4 O) 3.07 30.2 26.1 26.3 26.7 0.80", "O 83 (Ga2Zn) 3.19 4.58 4.30 4.01 -4.46 0.99", "O 121 (GaZn2) 3.23 5.03 4.98 4.79 5.11 0.58", "O 136 (Ga2Zn) 3.24 5.25 5.40 5.02 5.60 0.44", "Zn 70 (4 O) 3.39 -22.8 -22.6 -22.8 -23.9 0.64", "Zn 45 (4 O) 3.53 24.6 22.5 22.9 22.7 0.23", "O 150 (Ga2Zn) 3.54 5.21 5.28 4.81 5.50 0.58", "O 129 (Ga2Zn) 3.59 5.03 5.17 4.91 5.27 0.46", "O 125 (Ga2Zn2, was Ga2Zn) 3.77 3.66 3.54 3.32 3.69 0.41", "Zn 71 (4 O) 3.80 -16.5 -12.9 -12.9 -13.1 0.99", "O 88 (Ga2Zn) 3.85 4.74 4.83 4.55 4.96 0.24", "O 92 (GaZn2) 3.90 3.93 3.87 -3.62 3.98 0.95"]}, "run_times": ["r²SCAN ground state, with core levels and field gradients, in VASP, 2 runs (162 to 163 atoms): 520 to 529 s each on 16 vCPUs (AMD EPYC).", "LAK ground state, with core levels and field gradients, in VASP (163 atoms): 725 s on 16 vCPUs (AMD EPYC).", "HSE06 ground state, with core levels and field gradients, in VASP (163 atoms): 4,468 s on 16 vCPUs (AMD EPYC)."]}